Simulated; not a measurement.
{"formula": "C16H14O6", "space_group": "Pba2", "property": "band gap", "method": {"name": "HSE06, without phonons or spin–orbit coupling, but for the values that name the coupling", "program": "dft", "known_error": ""}, "notes": ["Coordinates of k are in the reciprocal axes of the conventional cell."], "values": {"band_gap_eV": 3.43, "gap_type": "direct", "valence_top_at": "zone-boundary point k = (0, 0, 0.5)", "conduction_bottom_at": "zone-boundary point k = (0, 0, 0.5)", "least_direct_gap_eV": 3.43, "band_gap_with_spin_orbit_eV": 3.43}, "structure": {"cell": {"a": 12.258, "b": 13.88, "c": 3.723}, "sites": [["C", "4c", 0.06, 0.0039, 0], ["C", "4c", 0.0892, 0.3515, 0.1319], ["C", "4c", 0.1101, 0.0852, 0.8599], ["C", "4c", 0.1259, 0.9269, 0.114], ["C", "4c", 0.2108, 0.5131, 0.9265], ["C", "4c", 0.2229, 0.0908, 0.8218], ["C", "4c", 0.2356, 0.6769, 0.656], ["C", "4c", 0.2412, 0.9323, 0.0722], ["H", "4c", 0.0496, 0.4097, 0.2813], ["H", "4c", 0.0603, 0.2824, 0.2317], ["H", "4c", 0.06, 0.1442, 0.765], ["H", "4c", 0.0689, 0.3579, 0.8475], ["H", "4c", 0.1251, 0.7982, 0.3535], ["H", "4c", 0.1233, 0.5187, 0.8912], ["H", "4c", 0.2014, 0.2309, 0.5944], ["O", "4c", 0.0776, 0.8505, 0.2577], ["O", "4c", 0.1398, 0.6939, 0.5776], ["O", "4c", 0.2044, 0.3527, 0.1855]], "relaxed_in": "r²SCAN+rVV10", "starting_structure": "a measured one from the Crystallography Open Database"}, "ground_state": {"method": "r²SCAN+rVV10", "program": "dft", "energy_above_hull_meV_per_atom": 246, "band_gap_eV": 2.7, "magnetic_order": "none"}, "notes_on_the_results": {"notes": ["Spin–orbit coupling doesn't change the gap in r²SCAN on this structure, and so is taken not to change HSE06's.", "The remaining notes are on the crystal's structure and ground state.", "Its volume ends 6% smaller than in the measured structure from which it began. The calculation leaves out thermal and zero-point expansion."]}, "run_times": {"this_property": ["HSE06 single point with band energies (72 atoms, 24 k-points, bands at 5 k-points): 1.8 min on 32 vCPUs (Intel Xeon).", "r²SCAN single point, 2 runs (72 atoms): 15 s (20 k-points) and 48 s (90 k-points) on 16 vCPUs (Intel Xeon).", "r²SCAN single point with band energies, 2 runs (72 atoms, 20 k-points): 17 s (bands at 5 k-points) and 62 s (bands at 64 k-points) on 16 vCPUs (Intel Xeon).", "r²SCAN+SOC single point with band energies (72 atoms, 20 k-points, with a search for the band edges over many further k-points): 3.3 min on 16 vCPUs (Intel Xeon).", "Together these used 2.4 vCPU-hours.", "Of these, the runs added for a study of the band edges with spin–orbit coupling (methods run: r²SCAN, r²SCAN+SOC) used 90 vCPU-minutes.", "A calculation may also rest on runs that weren't added for it."]}}